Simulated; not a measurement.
{"material": "P4₂/mnm RuO₂(100) on C2/m Hf₂Te(001)", "family": "joints between two conductors", "design": {"substrate": "Hf2Te", "film": "RuO2", "fit": 1}, "method": "One abrupt interface between two stoichiometric slabs in vacuum, at 0 K, with the film strained to the substrate. Indices are on the axes of each space group's standard setting. Each crystal was relaxed beforehand in r²SCAN+rVV10 in VASP. The learned potential PET-MAD ranked its faces and endings, and with D3 chose the arrangement, and but for magnetic metals and some other magnets set the film's thinning and inner displacements and each slab's far face, which DFT holds as they are. r²SCAN+rVV10 in our DFT code (PAW, 480 eV, dipole correction) relaxed up to 6 Å on each side of the interface, and the same atoms of each slab alone, for up to three pairs of endings. The values are those of the pair with the highest work of separation less the cost of its two cuts, which is the potential's less what the bare slabs gain in DFT.", "check_against_measurements": {"summary": "The works were compared with published values for 30 pairs. The 6 pairs of solid elements, whose values rest on estimated surface energies, were 0.27 J/m² off (root mean square), but the 24 of a metal on a carbide, nitride or boride, mostly measured as liquid drops and then raised by 28% (the median by which the solid metals' calculated surface energies exceed their liquids' measured surface tensions), were 1.3 J/m² too high on average, and their differences hardly beat predicting none (1.15 against 1.26 J/m²). The work functions of 41 faces, nearly all of elements, were 0.31 eV off, and 0.11 eV too low on average. Works between other compounds, and the distance, are unchecked. About a fifth of the library was added after this comparison: most of its magnets, ordered alloys and semimetals, every crystal of over 24 atoms, and those with Pr, Nd or a noble gas.", "properties": {"work of separation": {"bar": "missed, with an error in a change of 1.18 J/m², against a bar of 0.45 and 1.44 for predicting no change", "least_change_taken_as_resolved": "1.45 J/m²"}, "contact potential": {"bar": "missed, with an error in a change of 0.41 eV, against a bar of 0.30 and 0.82 for predicting no change", "least_change_taken_as_resolved": "0.45 eV"}}}, "warnings": ["Nothing tests how far the two crystals would react in time, or whether this interface could be grown. Other faces, endings or oxygen contents can give very different values."], "caution": "Some of these results are doubtful; see the notes after them.", "substrate": {"formula": "Hf2Te", "space_group": "C2/m", "lattice_lengths_A": [15.157, 3.735, 10.036], "face": "(001)", "cells_in_the_ending": 1, "outer_planes_before_relaxing": "HfTe, Te at 0.7 Å, Hf at 2.2 Å, Hf at 2.6 Å", "on_the_relaxed_bare_face": "each element's outermost atom lies at a depth of 0.0 Å for Te and 0.4 Å for Hf", "bare_work_function_eV": 3.45}, "film": {"formula": "RuO2", "space_group": "P4_2/mnm", "lattice_lengths_A": [4.469, 4.469, 3.11], "face": "(100)", "cells_in_the_ending": 1, "outer_planes_before_relaxing": "O, Ru at 0.9 Å, O at 1.7 Å, O at 2.2 Å", "on_the_relaxed_bare_face": "each element's outermost atom lies at a depth of 0.0 Å for O and 0.9 Å for Ru", "note": "The lattice lengths are the unstrained crystal's, and the bare levels the strained film's.", "bare_work_function_eV": 5.75}, "fit": "6 cells of RuO₂(100) on 3 of Hf₂Te(001), with [001] along [1-30], in 84.9 Å² and 180 atoms; the film is strained by +3.0% and −1.2% in the plane and −1.7% along its normal", "values": {"work_of_separation_J_per_m2": 2.42, "shortest_distance_across_A": 1.92, "contact_potential_eV": 2.3}, "standard_errors": {}, "definitions": {"work_of_separation_J_per_m2": "The energy to part the interface into two relaxed slabs, with the film still strained.", "shortest_distance_across_A": "The shortest distance between an atom of the substrate and one of the film.", "contact_potential_eV": "The film's work function less the substrate's, on the bare faces that join."}, "search": ["the learned potential PET-MAD, with D3's dispersion, relaxed 32 placings, and has a work of separation of 2.31 J/m² for this one", "Hf₂Te ends, before relaxing and in one cell of its face, in HfTe, Te at 0.7 Å, Hf at 2.2 Å, Hf at 2.6 Å", "RuO₂ ends, before relaxing and in one cell of its face, in O, Ru at 0.9 Å, O at 1.7 Å, O at 2.2 Å"], "other_endings": [], "bonding": "shortest distance across 1.92 Å (O–Hf, the film's atom first); contacts within 1.17 times their covalent radii and 0.7 Å of both atoms' shortest: O–Hf 7.1 per nm² at 1.92–2.31 Å, Ru–Hf 4.7 per nm² at 2.55–2.63 Å", "structure": {"cell_A": [[-5.602, -7.578, 0.0], [5.602, -7.578, 0.0], [0.0, 0.0, 46.08]], "symbols": "Hf Te Te Hf Hf Hf Hf Hf Hf Te Te Hf Hf Te Te Hf Hf Hf Hf Hf Hf Te Te Hf Hf Te Te Hf Hf Hf Hf Hf Hf Te Te Hf Hf Te Te Hf Hf Hf Hf Hf Hf Te Te Hf Hf Te Te Hf Hf Hf Hf Hf Hf Te Te Hf Hf Te Te Hf Hf Hf Hf Hf Hf Te Te Hf O Ru O O Ru O O Ru O O Ru O O Ru O O Ru O O Ru O O Ru O O Ru O O Ru O O Ru O O Ru O O Ru O O Ru O O Ru O O Ru O O Ru O O Ru O O Ru O O Ru O O Ru O O Ru O O Ru O O Ru O O Ru O O Ru O O Ru O O Ru O O Ru O O Ru O O Ru O O Ru O O Ru O O Ru O O Ru O O Ru O", "substrate_atoms": 72, "positions_from_the_learned_potential_A": [[-0.0, -3.4, 7.08], [-1.87, -5.52, 6.68], [3.74, -8.82, 7.36], [0.0, -6.25, 8.9], [-1.87, -3.77, 9.34], [0.0, -1.32, 9.7], [-1.87, -6.35, 11.25], [-0.0, -3.9, 11.66], [3.73, -9.04, 12.06], [-0.0, -6.42, 13.52], [0.0, -2.1, 14.2], [-1.87, -4.31, 14.23], [0.0, -3.41, 16.77], [-1.87, -5.63, 16.8], [3.73, -8.89, 17.49], [-0.0, -6.27, 18.94], [-1.87, -3.83, 19.35], [0.0, -1.38, 19.75], [-1.87, -6.34, 21.27], [0.01, -3.88, 21.63], [3.74, -8.97, 22.14], [-0.07, -6.31, 23.53], [0.11, -2.25, 24.1], [-1.34, -4.26, 25.82], [-1.87, -10.98, 7.08], [1.87, -5.52, 6.68], [-3.73, -8.82, 7.36], [3.73, -6.25, 8.9], [1.87, -3.77, 9.34], [-1.87, -8.9, 9.7], [1.87, -6.35, 11.25], [-1.87, -11.48, 11.66], [-3.73, -9.04, 12.06], [3.73, -6.42, 13.52], [-1.87, -9.68, 14.2], [1.87, -4.31, 14.23], [-1.87, -10.99, 16.77], [1.87, -5.63, 16.8], [-3.73, -8.89, 17.49], [3.73, -6.27, 18.94], [1.87, -3.83, 19.35], [-1.87, -8.95, 19.75], [1.86, -6.35, 21.32], [-1.89, -11.48, 21.63], [-3.71, -8.93, 22.06], [3.78, -6.32, 23.55], [-1.92, -9.9, 24.09], [1.86, -4.5, 24.78], [1.87, -10.98, 7.08], [0.0, -13.09, 6.68], [0.0, -8.82, 7.36], [-3.73, -6.25, 8.9], [-0.0, -11.35, 9.34], [1.87, -8.9, 9.7], [0.0, -13.93, 11.25], [1.87, -11.48, 11.66], [0.0, -9.04, 12.06], [-3.73, -6.42, 13.52], [1.87, -9.68, 14.2], [0.0, -11.89, 14.23], [1.87, -10.99, 16.77], [0.0, -13.21, 16.8], [0.0, -8.89, 17.49], [-3.73, -6.27, 18.94], [0.0, -11.41, 19.35], [1.87, -8.95, 19.75], [-0.01, -13.92, 21.28], [1.88, -11.44, 21.74], [-0.01, -8.99, 22.13], [-3.75, -6.29, 23.46], [1.89, -9.7, 24.27], [0.42, -11.26, 26.27], [1.27, -9.77, 39.4], [-0.11, -10.7, 38.47], [0.03, -8.88, 37.62], [1.0, -11.43, 37.14], [2.62, -10.65, 36.26], [-1.36, -9.88, 35.38], [1.44, -9.88, 34.93], [-0.18, -10.65, 34.05], [0.09, -8.93, 33.14], [1.02, -11.45, 32.75], [2.63, -10.67, 31.84], [-1.37, -9.89, 31.0], [1.44, -9.9, 30.51], [-0.22, -10.65, 29.69], [0.05, -8.88, 28.84], [0.9, -11.46, 28.21], [2.66, -10.61, 27.42], [-1.02, -10.02, 26.73], [-2.46, -7.24, 39.4], [-3.85, -8.18, 38.47], [-3.7, -6.35, 37.62], [-2.74, -8.9, 37.14], [-1.12, -8.13, 36.26], [-5.1, -7.36, 35.38], [-2.29, -7.35, 34.93], [-3.91, -8.13, 34.05], [-3.65, -6.4, 33.14], [-2.71, -8.92, 32.75], [-1.11, -8.14, 31.86], [-5.08, -7.36, 30.98], [-2.26, -7.37, 30.5], [-3.9, -8.12, 29.63], [-3.65, -6.35, 28.79], [-2.75, -8.86, 28.21], [-0.99, -8.12, 27.49], [0.17, -14.91, 26.24], [-0.6, -12.29, 39.4], [3.62, -5.65, 38.47], [-1.84, -11.41, 37.62], [-0.87, -13.95, 37.14], [0.75, -13.18, 36.26], [2.37, -4.83, 35.38], [-0.43, -12.4, 34.93], [3.56, -5.6, 34.05], [-1.78, -11.45, 33.14], [-0.85, -13.98, 32.75], [0.76, -13.19, 31.85], [2.37, -4.84, 30.99], [-0.43, -12.42, 30.52], [3.49, -5.61, 29.63], [-1.82, -11.46, 28.78], [4.61, -6.42, 28.24], [0.69, -13.56, 27.41], [2.54, -4.98, 26.51], [1.27, -2.19, 39.4], [-0.11, -3.12, 38.47], [0.03, -1.3, 37.62], [1.0, -3.85, 37.14], [-2.98, -10.65, 36.26], [-1.36, -2.3, 35.38], [1.44, -2.3, 34.93], [-0.18, -3.08, 34.05], [0.09, -1.35, 33.14], [1.02, -3.87, 32.75], [-2.98, -10.66, 31.86], [-1.34, -2.32, 30.96], [1.47, -2.32, 30.49], [-0.16, -3.08, 29.61], [0.09, -1.32, 28.75], [0.99, -3.78, 28.16], [-2.92, -10.64, 27.47], [-1.22, -2.45, 26.58], [3.14, -7.24, 39.4], [1.76, -8.18, 38.47], [1.9, -6.35, 37.62], [2.86, -8.9, 37.14], [4.48, -8.13, 36.26], [0.51, -7.36, 35.38], [3.31, -7.35, 34.93], [1.69, -8.13, 34.05], [1.96, -6.4, 33.14], [2.89, -8.92, 32.75], [4.5, -8.14, 31.85], [0.52, -7.36, 31.0], [3.31, -7.37, 30.52], [1.68, -8.1, 29.65], [1.89, -6.37, 28.79], [2.85, -8.85, 28.23], [4.56, -8.19, 27.47], [0.28, -7.26, 26.43], [-0.6, -4.71, 39.4], [-1.98, -5.65, 38.47], [-1.84, -3.83, 37.62], [-0.87, -6.37, 37.14], [0.75, -5.6, 36.26], [-3.23, -4.83, 35.38], [-0.43, -4.82, 34.93], [-2.04, -5.6, 34.05], [-1.78, -3.87, 33.14], [-0.85, -6.4, 32.75], [0.76, -5.61, 31.85], [-3.21, -4.85, 30.99], [-0.39, -4.83, 30.49], [-2.05, -5.58, 29.63], [-1.88, -3.85, 28.8], [-0.96, -6.27, 28.16], [0.67, -5.53, 27.22], [-3.2, -4.88, 26.35]], "relaxed_positions_A": [[-0.0, -3.4, 7.08], [-1.87, -5.52, 6.68], [3.74, -8.82, 7.36], [0.0, -6.25, 8.9], [-1.87, -3.77, 9.34], [0.0, -1.32, 9.7], [-1.87, -6.35, 11.25], [0.0, -3.9, 11.66], [3.73, -9.04, 12.06], [0.0, -6.42, 13.52], [0.0, -2.1, 14.2], [-1.87, -4.31, 14.23], [0.0, -3.41, 16.77], [-1.87, -5.63, 16.8], [3.73, -8.89, 17.49], [0.0, -6.27, 18.94], [-1.87, -3.83, 19.35], [0.0, -1.38, 19.75], [-1.87, -6.28, 21.3], [0.01, -3.79, 21.63], [3.74, -8.95, 22.12], [-0.09, -6.21, 23.58], [0.1, -2.16, 24.13], [-1.18, -4.06, 26.0], [-1.87, -10.98, 7.08], [1.87, -5.52, 6.68], [-3.73, -8.82, 7.36], [3.73, -6.25, 8.9], [1.87, -3.77, 9.34], [-1.87, -8.9, 9.7], [1.87, -6.35, 11.25], [-1.87, -11.48, 11.66], [-3.73, -9.04, 12.06], [3.73, -6.42, 13.52], [-1.87, -9.68, 14.2], [1.87, -4.31, 14.23], [-1.87, -10.99, 16.77], [1.87, -5.63, 16.8], [-3.73, -8.89, 17.49], [3.73, -6.27, 18.94], [1.87, -3.83, 19.35], [-1.87, -8.95, 19.75], [1.85, -6.29, 21.35], [-1.87, -11.39, 21.64], [-3.7, -8.93, 22.09], [3.79, -6.26, 23.56], [-1.87, -9.82, 24.15], [1.9, -4.42, 24.67], [1.87, -10.98, 7.08], [0.0, -13.09, 6.68], [0.0, -8.82, 7.36], [-3.73, -6.25, 8.9], [-0.0, -11.35, 9.34], [1.87, -8.9, 9.7], [0.0, -13.93, 11.25], [1.87, -11.48, 11.66], [0.0, -9.04, 12.06], [-3.73, -6.42, 13.52], [1.87, -9.68, 14.2], [0.0, -11.89, 14.23], [1.87, -10.99, 16.77], [0.0, -13.21, 16.8], [0.0, -8.89, 17.49], [-3.73, -6.27, 18.94], [0.0, -11.41, 19.35], [1.87, -8.95, 19.75], [-0.01, -13.87, 21.3], [1.86, -11.37, 21.7], [-0.02, -8.94, 22.12], [-3.75, -6.22, 23.48], [1.88, -9.71, 24.2], [0.62, -11.08, 26.48], [1.48, -9.6, 39.6], [0.09, -10.53, 38.67], [0.24, -8.71, 37.83], [1.2, -11.26, 37.34], [2.82, -10.48, 36.46], [-1.16, -9.71, 35.58], [1.65, -9.71, 35.13], [0.03, -10.49, 34.25], [0.29, -8.76, 33.35], [1.22, -11.28, 32.95], [2.84, -10.5, 32.05], [-1.14, -9.72, 31.21], [1.67, -9.74, 30.72], [-0.0, -10.5, 29.9], [0.29, -8.71, 29.03], [1.11, -11.35, 28.41], [2.88, -10.42, 27.63], [-0.86, -9.88, 26.88], [-2.26, -7.07, 39.6], [-3.64, -8.01, 38.67], [-3.5, -6.19, 37.83], [-2.53, -8.73, 37.34], [-0.91, -7.96, 36.46], [-4.89, -7.19, 35.58], [-2.09, -7.18, 35.13], [-3.71, -7.96, 34.25], [-3.44, -6.23, 33.35], [-2.51, -8.75, 32.95], [-0.89, -7.98, 32.07], [-4.86, -7.21, 31.19], [-2.05, -7.22, 30.72], [-3.69, -7.97, 29.85], [-3.46, -6.19, 29.03], [-2.54, -8.7, 28.42], [-0.8, -7.99, 27.71], [0.1, -14.5, 26.35], [-0.39, -12.12, 39.6], [3.83, -5.48, 38.67], [-1.63, -11.24, 37.83], [-0.67, -13.78, 37.34], [0.95, -13.01, 36.46], [2.58, -4.66, 35.58], [-0.22, -12.23, 35.13], [3.76, -5.43, 34.25], [-1.57, -11.28, 33.35], [-0.64, -13.81, 32.95], [0.97, -13.03, 32.06], [2.57, -4.67, 31.2], [-0.22, -12.25, 30.75], [3.69, -5.44, 29.88], [-1.64, -11.27, 29.05], [4.84, -6.22, 28.57], [0.87, -13.38, 27.66], [2.5, -4.56, 26.49], [1.48, -2.02, 39.6], [0.09, -2.95, 38.67], [0.24, -1.13, 37.83], [1.2, -3.68, 37.34], [-2.78, -10.48, 36.46], [-1.16, -2.13, 35.58], [1.65, -2.13, 35.13], [0.03, -2.91, 34.25], [0.29, -1.18, 33.35], [1.22, -3.7, 32.95], [-2.77, -10.5, 32.07], [-1.13, -2.16, 31.16], [1.67, -2.17, 30.7], [0.04, -2.94, 29.81], [0.28, -1.15, 28.98], [1.14, -3.62, 28.36], [-2.69, -10.53, 27.7], [-1.05, -2.24, 26.75], [3.34, -7.07, 39.6], [1.96, -8.01, 38.67], [2.1, -6.19, 37.83], [3.07, -8.73, 37.34], [4.69, -7.96, 36.46], [0.71, -7.19, 35.58], [3.51, -7.18, 35.13], [1.9, -7.96, 34.25], [2.16, -6.23, 33.35], [3.09, -8.75, 32.95], [4.71, -7.98, 32.05], [0.72, -7.2, 31.19], [3.51, -7.2, 30.75], [1.89, -7.91, 29.86], [2.12, -6.2, 28.97], [3.1, -8.66, 28.44], [4.76, -7.96, 27.73], [0.36, -7.06, 26.57], [-0.39, -4.54, 39.6], [-1.77, -5.48, 38.67], [-1.63, -3.66, 37.83], [-0.67, -6.2, 37.34], [0.95, -5.43, 36.46], [-3.02, -4.66, 35.58], [-0.22, -4.66, 35.13], [-1.84, -5.43, 34.25], [-1.57, -3.71, 33.35], [-0.64, -6.23, 32.95], [0.97, -5.45, 32.07], [-3.0, -4.68, 31.18], [-0.2, -4.68, 30.71], [-1.84, -5.45, 29.85], [-1.65, -3.73, 28.99], [-0.76, -6.11, 28.38], [0.74, -5.3, 27.31], [-3.02, -4.7, 26.53]], "largest_force_eV_per_A": 0.077}, "notes_on_the_results": {"warnings": ["The joined cell has rearranged, moving an atom of Hf in Hf₂Te by 2.4 Å, and another search could end elsewhere.", "The crystals have begun to react or mix, and the values include that. These atoms have lost at least half of their shortest bonds to their own crystal, and are bonded to the other: 1 Hf of Hf₂Te (from Hf to O)."]}, "run_times": ["structure search with the learned potential PET-MAD and D3 (180 atoms): 375 s on 16 vCPUs (AMD EPYC).", "r²SCAN+rVV10 relaxation of a slab in our DFT code, 3 runs (72 to 180 atoms): 81 to 1,533 s each on 16 vCPUs (AMD EPYC, Intel Xeon).", "r²SCAN+rVV10 single point of a slab in our DFT code (180 atoms): 422 s on 60 vCPUs (Intel Xeon).", "r²SCAN+rVV10 single point of a slab in our DFT code, 2 runs (72 to 108 atoms): 142 to 289 s each on 16 vCPUs (Intel Xeon)."]}